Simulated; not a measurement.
{"formula": "U5Ge4", "space_group": "P6_3/mcm", "property": "Bader charges", "method": {"name": "r²SCAN, with Bader's analysis of the density", "program": "our DFT code", "known_error": "In our tests on over 100 crystals, our DFT code's and VASP's mean charges of an element differed by 0.01 e in the median, and by about 0.3 e at most, in perchlorates, where our DFT code's match a calculation with all the electrons."}, "notes": ["Sites are numbered by element in the order of the structure's list, and are given only where an element's atoms differ by 0.05 e or more.", "A Bader charge is not an oxidation state: in a salt it's usually smaller, and in an alloy it also counts how the atoms share the space.", "Our own script averages the atoms' charges, and gives any maximum of the density on a bond between two like atoms of a non-metal or metalloid to those atoms.", "Electrons between the atoms, as in an electride, count as an atom's unless the density has a maximum there.", "The values leave out spin–orbit coupling.", "The remaining notes are on the crystal's structure and ground state.", "A partly filled 5f shell has several states in r²SCAN, and a calculation can end in one that is up to 0.1 eV per atom above the lowest, with another gap and another ranking of the magnetic orders. In our tests, r²SCAN's volumes for metals with moments on uranium ran from 4% too small to 7% too large.", "DFT can miss strong correlation in the 5f bands of uranium, so the real states at the Fermi level may be quite different.", "r²SCAN can give a metal moments that are too large, or that the real one lacks, and can choose the wrong order."], "caution": "The crystal's structure or ground state is in some doubt; see the notes after the results.", "values": {"mean_charges_e": {"U": 1.06, "Ge": -1.32}, "charges_of_unlike_sites_e": {"U1": 0.76, "U2": 1.26, "Ge1": -1.07, "Ge2": -1.41}, "mean_basin_volumes_Å3": {"U": 22.7, "Ge": 23.6}}, "structure": {"cell": {"a": 8.955, "c": 5.995}, "sites": [["U", "4d", "1/3", "2/3", 0], ["U", "6g", 0.2781, 0, 0.25], ["Ge", "2b", 0, 0, 0], ["Ge", "6g", 0.6208, 0, 0.25]], "relaxed_in": "r²SCAN", "starting_structure": "a calculated one from the Materials Project"}, "ground_state": {"method": "r²SCAN", "program": "our DFT code", "energy_above_hull_meV_per_atom": 0, "magnetic_order": "ferromagnetic"}, "notes_on_the_results": {"notes": ["The remaining notes are on the crystal's structure and ground state.", "The ground state's moments on uranium are the spins alone, without the orbital moments that spin–orbit coupling brings. The real moments on uranium, and their order, may be quite different, and in many such metals they vanish.", "Spin–orbit coupling takes the ground state's density of states at the Fermi level from 0.85 to 1.14 per eV per atom. So large a change may come from a sharp peak, and is then unreliable."]}, "run_times": {"this_property": ["Our DFT code, r²SCAN single point with Bader charges (18 atoms, 324 k-points, spin-polarised): 2.2 min on 16 vCPUs (AMD EPYC)."]}}